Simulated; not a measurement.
{"material": "amorphous Nd₀.₇Ti₀.₃O₁.₆₅ on GaN", "family": "amorphous insulators on GaN and silicon carbide", "design": {"channel": "GaN", "host": "Nd", "guest": "Ti", "share": 0.3, "nitrogen": 0}, "what": "one cell of amorphous Nd₀.₇Ti₀.₃O₁.₆₅", "formula": "Nd26Ti11O61", "method": "Quenched from the melt with the learned potential PET-MAD, which also gave the vibrations, and relaxed with its cell in r²SCAN (our DFT code). The gap with vibrations is from one snapshot, so its difference from the gap at rest is noisy. A gap is at Γ. It passes over one filled level for every 20 anions, and up to as many empty ones that are spread over fewer than ten atoms. The optical permittivity is from r²SCAN in VASP.", "check_against_measurements": {"summary": "Barriers for holes were compared with 18 photoemission values from three groups, mostly of simple oxides on GaN. A change of insulator within one group's values was 0.63 eV off, against 1.03 eV for predicting no change, but among the metal oxides alone it was hardly better than predicting no change. Barriers for electrons failed the same check (1.6 eV off, no better than no change), and oxynitrides, the interface's own dipole and the other properties are unchecked.", "properties": {"barrier for holes": {"bar": "missed, with an error in a change of 0.63 eV, where 0.5 was allowed and predicting no change gives 1.03", "least_change_taken_as_resolved": "0.65 eV"}}, "failed": {"barrier for electrons": "an error in a change of 1.63 eV, against a bar of 0.50 and 1.60 for predicting no change"}}, "known_limit": "Against 12 measured cases on GaN and SiC, ten of this method's conduction edges were within about 0.8 eV, as often high as low. MgO's was about 3 eV too low, and that of an oxide of Al and Ti 1.5 eV too high. So a change in the barrier for electrons between insulators was no better than predicting none. Where our DFT code holds a lanthanide's 4f shell in the core, it uses pslibrary's PAW files with an added f projector. That projector was set by agreement with VASP, so a repeat in VASP isn't wholly independent.", "caveats": ["The learned potential treated Nd as La. DFT has Nd with its 4f shell in the core, so the edges leave out any 4f levels.", "By our own rule, a cell is partly crystallised if its cations' strongest Bragg peak is over half a perfect crystal's. Glassy ones have 0.15 to 0.4 of it, and some lie between.", "The hybrid's gaps of these glasses can miss those of real films by about 2 eV either way. Silica's is 9.9 eV against a measured 8.9 (Afanas'ev and Stesmans, 2000), and MgO's barriers on GaN are 2.3 eV for holes and 0.1 for electrons, against a measured 1.2 and 2.8 (Supardan and colleagues, 2019)."], "quench_ps": 14.4, "partly_crystallised": false, "density_g_cm3": 5.823, "optical_permittivity_zz": 4.099, "gap_ev": {"r2scan": 3.884, "hse06": 5.027, "dielectric_dependent_pbe0": 5.726, "dielectric_dependent_pbe0_with_vibrations": 5.525}, "cations": {"Nd": {"anions_around": 6.769, "median_bond_angstrom": 2.421}, "Ti": {"anions_around": 5.091, "median_bond_angstrom": 1.899}}, "largest_force_left_ev_angstrom": 0.025, "structure_from_learned_potential": {"lattice_angstrom": [[11.636, 0.0, 0.0], [0.0, 11.636, 0.0], [0.0, 0.0, 11.636]], "sites_fractional": [["O", 0.9641, 0.263, 0.0692], ["Ti", 0.498, 0.9566, 0.8335], ["O", 0.517, 0.384, 0.9287], ["O", 0.6987, 0.2144, 0.1573], ["Nd", 0.262, 0.447, 0.6429], ["Ti", 0.362, 0.2639, 0.1856], ["O", 0.6855, 0.3265, 0.428], ["Nd", 0.5999, 0.603, 0.6253], ["O", 0.2797, 0.3672, 0.1031], ["O", 0.1155, 0.4184, 0.4956], ["Nd", 0.8067, 0.9104, 0.3477], ["O", 0.1767, 0.9525, 0.6773], ["O", 0.2447, 0.826, 0.4924], ["O", 0.1982, 0.1209, 0.5165], ["O", 0.6512, 0.9078, 0.8143], ["Nd", 0.1555, 0.4372, 0.2775], ["Nd", 0.141, 0.3132, 0.9237], ["Nd", 0.8841, 0.6646, 0.1321], ["O", 0.9311, 0.4334, 0.6372], ["Nd", 0.6482, 0.4191, 0.0805], ["O", 0.3022, 0.2865, 0.3395], ["O", 0.9604, 0.8425, 0.2376], ["Ti", 0.7245, 0.5618, 0.3491], ["Nd", 0.0322, 0.0334, 0.1715], ["O", 0.9083, 0.338, 0.4489], ["O", 0.7763, 0.4784, 0.2259], ["O", 0.7528, 0.8093, 0.062], ["O", 0.6389, 0.9908, 0.2234], ["O", 0.4623, 0.14, 0.1247], ["Ti", 0.9733, 0.4986, 0.4838], ["Ti", 0.8746, 0.2102, 0.9439], ["O", 0.1456, 0.9015, 0.0481], ["Nd", 0.9453, 0.7524, 0.6691], ["O", 0.0077, 0.8926, 0.5007], ["O", 0.9209, 0.0487, 0.9911], ["O", 0.3347, 0.7874, 0.1438], ["O", 0.7721, 0.6586, 0.7369], ["O", 0.0324, 0.4994, 0.8989], ["O", 0.5733, 0.5527, 0.3745], ["Ti", 0.2029, 0.7555, 0.0738], ["Nd", 0.8612, 0.2772, 0.2671], ["Nd", 0.0908, 0.7377, 0.3554], ["Nd", 0.7168, 0.0014, 0.0228], ["O", 0.4231, 0.5094, 0.5487], ["O", 0.2491, 0.1312, 0.1906], ["O", 0.1717, 0.6321, 0.6987], ["Ti", 0.132, 0.6103, 0.8494], ["O", 0.5533, 0.6114, 0.0622], ["Nd", 0.4014, 0.6644, 0.4057], ["Nd", 0.3357, 0.0058, 0.041], ["O", 0.0715, 0.2209, 0.3179], ["O", 0.0055, 0.649, 0.5142], ["O", 0.7494, 0.7074, 0.2928], ["O", 0.7659, 0.3344, 0.9338], ["O", 0.0365, 0.7427, 0.8515], ["O", 0.2459, 0.6808, 0.9401], ["O", 0.9205, 0.9369, 0.7354], ["Nd", 0.3087, 0.1245, 0.7163], ["Nd", 0.8508, 0.4747, 0.8185], ["O", 0.8739, 0.0768, 0.2751], ["O", 0.5258, 0.9124, 0.0013], ["O", 0.1765, 0.28, 0.7176], ["Nd", 0.5149, 0.9513, 0.4809], ["O", 0.494, 0.6463, 0.7974], ["O", 0.9666, 0.2426, 0.8267], ["Ti", 0.1507, 0.9513, 0.5148], ["O", 0.4527, 0.9693, 0.6744], ["Nd", 0.0201, 0.2482, 0.5985], ["Ti", 0.1991, 0.1487, 0.3517], ["O", 0.4986, 0.3296, 0.2289], ["O", 0.434, 0.2676, 0.6444], ["O", 0.9863, 0.5323, 0.3235], ["O", 0.248, 0.4714, 0.8444], ["O", 0.4777, 0.7541, 0.569], ["Ti", 0.7752, 0.3573, 0.55], ["O", 0.348, 0.9006, 0.8593], ["Nd", 0.6659, 0.7151, 0.902], ["O", 0.7906, 0.5347, 0.4901], ["Nd", 0.068, 0.9618, 0.8637], ["O", 0.4921, 0.8254, 0.339], ["O", 0.2319, 0.5915, 0.3486], ["O", 0.7839, 0.5734, 0.9844], ["O", 0.2086, 0.1152, 0.9094], ["O", 0.1554, 0.9917, 0.3459], ["Nd", 0.5926, 0.2702, 0.797], ["Nd", 0.4889, 0.3349, 0.4464], ["Ti", 0.5795, 0.1384, 0.2311], ["Nd", 0.5557, 0.7873, 0.1639], ["O", 0.7404, 0.1289, 0.8699], ["Nd", 0.763, 0.0283, 0.6897], ["O", 0.7066, 0.9376, 0.5195], ["O", 0.4741, 0.1059, 0.8622], ["O", 0.5205, 0.1363, 0.3776], ["O", 0.6793, 0.415, 0.6725], ["Nd", 0.3252, 0.7855, 0.6954], ["O", 0.8073, 0.2176, 0.6199], ["Nd", 0.4021, 0.5424, 0.9504], ["O", 0.1044, 0.6622, 0.148]]}, "structure_after_r2scan": {"lattice_angstrom": [[11.712, 0.212, -0.161], [0.212, 11.329, 0.349], [-0.161, 0.349, 11.307]], "sites_fractional": [["O", 0.9744, 0.2403, 0.0675], ["Ti", 0.4987, 0.9564, 0.8373], ["O", 0.5134, 0.3872, 0.9424], ["O", 0.7024, 0.2194, 0.1672], ["Nd", 0.2715, 0.4429, 0.6368], ["Ti", 0.3635, 0.2686, 0.1834], ["O", 0.668, 0.3813, 0.4299], ["Nd", 0.5932, 0.5985, 0.631], ["O", 0.2783, 0.3838, 0.0993], ["O", 0.1087, 0.4145, 0.5065], ["Nd", 0.8247, 0.9098, 0.3477], ["O", 0.1797, 0.9507, 0.6791], ["O", 0.2394, 0.8248, 0.49], ["O", 0.1859, 0.1259, 0.5161], ["O", 0.6557, 0.9119, 0.8271], ["Nd", 0.157, 0.452, 0.2722], ["Nd", 0.1443, 0.3091, 0.9178], ["Nd", 0.8831, 0.6571, 0.1477], ["O", 0.9155, 0.4259, 0.6369], ["Nd", 0.6551, 0.4227, 0.0817], ["O", 0.3058, 0.2875, 0.3406], ["O", 0.966, 0.8361, 0.2329], ["Ti", 0.7089, 0.5576, 0.3528], ["Nd", 0.0377, 0.033, 0.1586], ["O", 0.8978, 0.3502, 0.4416], ["O", 0.7794, 0.4812, 0.2316], ["O", 0.7509, 0.8029, 0.0647], ["O", 0.6552, 0.9864, 0.2333], ["O", 0.4632, 0.1354, 0.1339], ["Ti", 0.9719, 0.4976, 0.4871], ["Ti", 0.8769, 0.2008, 0.9388], ["O", 0.1639, 0.891, 0.0607], ["Nd", 0.8977, 0.7718, 0.65], ["O", 0.0033, 0.8926, 0.492], ["O", 0.9173, 0.0315, 0.984], ["O", 0.3422, 0.7107, 0.1549], ["O", 0.7579, 0.656, 0.7424], ["O", 0.0389, 0.4922, 0.8739], ["O", 0.5588, 0.5958, 0.3283], ["Ti", 0.2072, 0.7324, 0.0812], ["Nd", 0.8761, 0.2792, 0.2566], ["Nd", 0.0859, 0.7319, 0.3745], ["Nd", 0.7134, 0.9945, 0.0246], ["O", 0.4349, 0.5081, 0.5378], ["O", 0.247, 0.1401, 0.1826], ["O", 0.2026, 0.6335, 0.6822], ["Ti", 0.136, 0.6086, 0.8253], ["O", 0.56, 0.6109, 0.0583], ["Nd", 0.3904, 0.6804, 0.3958], ["Nd", 0.3388, 0.0065, 0.0414], ["O", 0.075, 0.2528, 0.3067], ["O", 0.9921, 0.6493, 0.5318], ["O", 0.7512, 0.7114, 0.2972], ["O", 0.7717, 0.3318, 0.9445], ["O", 0.0301, 0.7402, 0.8126], ["O", 0.2338, 0.6847, 0.93], ["O", 0.9245, 0.9616, 0.7221], ["Nd", 0.3038, 0.117, 0.7163], ["Nd", 0.85, 0.4757, 0.8236], ["O", 0.8916, 0.0802, 0.2765], ["O", 0.5241, 0.9051, 0.0111], ["O", 0.1771, 0.2781, 0.7186], ["Nd", 0.5409, 0.9365, 0.48], ["O", 0.4857, 0.6516, 0.7994], ["O", 0.9654, 0.2441, 0.8202], ["Ti", 0.1445, 0.9522, 0.5124], ["O", 0.4645, 0.9752, 0.6679], ["Nd", 0.016, 0.246, 0.6059], ["Ti", 0.1946, 0.159, 0.3463], ["O", 0.5, 0.3274, 0.231], ["O", 0.4271, 0.2717, 0.648], ["O", 0.9855, 0.5479, 0.3251], ["O", 0.2578, 0.4651, 0.8419], ["O", 0.4787, 0.7565, 0.5595], ["Ti", 0.7712, 0.3688, 0.5559], ["O", 0.352, 0.9026, 0.8565], ["Nd", 0.6611, 0.7111, 0.909], ["O", 0.7684, 0.5587, 0.5044], ["Nd", 0.0719, 0.941, 0.8558], ["O", 0.4653, 0.8561, 0.3223], ["O", 0.2282, 0.5851, 0.3787], ["O", 0.7917, 0.5682, 0.991], ["O", 0.2048, 0.1028, 0.907], ["O", 0.1491, 0.0023, 0.3416], ["Nd", 0.5773, 0.2745, 0.8087], ["Nd", 0.4847, 0.3304, 0.4491], ["Ti", 0.5878, 0.1404, 0.2388], ["Nd", 0.5716, 0.7722, 0.1828], ["O", 0.7323, 0.1347, 0.8653], ["Nd", 0.7552, 0.0368, 0.6895], ["O", 0.7356, 0.8987, 0.5369], ["O", 0.4643, 0.1078, 0.8681], ["O", 0.5527, 0.1353, 0.3972], ["O", 0.6802, 0.4074, 0.6884], ["Nd", 0.3348, 0.785, 0.6937], ["O", 0.8034, 0.2128, 0.6022], ["Nd", 0.3971, 0.5484, 0.9639], ["O", 0.1033, 0.637, 0.1471]]}, "run_times": ["r²SCAN and HSE06 on the channel's crystal in our DFT code (4 atoms): 11 s on 16 vCPUs (Intel Xeon).", "melt, quench and vibrations of the glass with PET-MAD, 6 runs (98 atoms): 2,067 to 2,386 s each on 4 vCPUs (AMD EPYC).", "r²SCAN relaxation of the glass in our DFT code, 6 runs (98 atoms): 191 to 723 s each on 16 vCPUs (AMD EPYC, Intel Xeon).", "levels of the glass in our DFT code, once with HSE06 and twice with dielectric-dependent PBE0, 6 runs (98 atoms): 285 to 993 s each on 16 vCPUs (AMD EPYC, Intel Xeon).", "melt and quench of the insulator on the channel with PET-MAD, 10 runs (283 atoms): 814 to 1,801 s each on 16 vCPUs (AMD EPYC, Intel Xeon).", "r²SCAN relaxation of the stack in our DFT code, 10 runs (373 atoms): 473 to 1,385 s each on 16 vCPUs (AMD EPYC, Intel Xeon)."]}